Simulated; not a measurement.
{"formula": "Ca5Ga6O14", "space_group": "Cmc2_1", "property": "point defect", "of": {"defect": "Li on Ca's site", "site": ["Ca", "8b", 0.1427, 0.316, 0.0452]}, "method": {"name": "r²SCAN supercell at one k-point, searched from several starting structures in PBEsol, corrected for its size, and set against HSE06's band edges", "program": "VASP 6.6.1, with our DFT code for the band edges and the permittivity, and pydefect 0.10.1 for the correction", "known_error": "Twenty-four acceptors' levels were 0.26 eV from measured ones on average, and mostly too deep; formation energies were 0.5 eV off for Schottky and Frenkel pairs, nearly all in halides, and a like calculation of neutral oxygen vacancies was 0.8 eV off."}, "notes": ["Only the nearest neighbours are listed, so longer bonds may be left out.", "The remaining notes are on the crystal's structure and ground state.", "The gap in r²SCAN is typically 20 to 30% too narrow, by our tests."], "caution": "Some of these results are doubtful; see the notes after them.", "structure": {"cell": {"a": 11.49, "b": 11.269, "c": 10.473}, "sites": [["Ca", "4a", 0, 0.0268, 0], ["Ca", "8b", 0.1427, 0.316, 0.0452], ["Ca", "8b", 0.1586, 0.3999, 0.4974], ["Ga", "4a", 0, 0.1997, 0.3049], ["Ga", "4a", 0, 0.4997, 0.2799], ["Ga", "8b", 0.1437, 0.1453, 0.7371], ["Ga", "8b", 0.244, 0.097, 0.2687], ["O", "4a", 0, 0.1129, 0.6723], ["O", "4a", 0, 0.2005, 0.1314], ["O", "4a", 0, 0.3534, 0.3672], ["O", "4a", 0, 0.4884, 0.1082], ["O", "8b", 0.1253, 0.1245, 0.3794], ["O", "8b", 0.1263, 0.4342, 0.8665], ["O", "8b", 0.1608, 0.1494, 0.9096], ["O", "8b", 0.2138, 0.2781, 0.6626], ["O", "8b", 0.2346, 0.028, 0.654]], "relaxed_in": "r²SCAN", "starting_structure": "a calculated one from the Materials Project"}, "values": {"stable_charges": null, "transition_levels": null, "formation_energy_with_fermi_level_at_valence_band_top_eV": null, "formation_energy_with_fermi_level_in_mid_gap_eV": null}, "ground_state": {"method": "r²SCAN", "program": "our DFT code", "energy_above_hull_meV_per_atom": 2, "magnetic_order": "none"}, "notes_on_the_results": {"notes": ["Charges from +1 to −1 were calculated, in a supercell of 100 atoms whose images lie 11.3 Å apart. There, at one mean-value k-point, away from Γ, VASP relaxed eight defect structures with PBEsol, and then, with r²SCAN, the best at each charge that the defect held. A relaxation stops, often at its first step in the second functional, once it is predicted to gain under 4 meV more in the first or 8 meV in the second, and that gain is counted. One that runs out of steps may have up to 50 meV left. The size correction (after Kumagai and Oba) uses a static permittivity of 7.8 to 11.8 by axis. Of three sites it is on the one that is lowest at a charge of −1, by 0.22 and 1.07 eV in PBEsol. Its other charges were started only there, and on another site its levels may differ.", "The band edges are HSE06's, by our DFT code, 4.9 eV apart. Aligned by the mean electrostatic potential, HSE06's valence-band top lies 0.76 eV below r²SCAN's, and its conduction-band bottom 0.34 eV above r²SCAN's, whose gap is 3.81 eV with the supercell's settings. Unless it is said below, a deep level stays put while those edges move, so its depth changes by that edge's shift.", "The defect's levels aren't settled, since at a charge of +1 the whole cell rearranged. Started from the same rearrangement, the perfect supercell gains nothing that matters in PBEsol, so the rearrangement is the defect's own, and reaches too far for this cell.", "The study goes on without counting those runs of the defect, so none of the numbers below is settled. That leaves no calculated state at a charge of +1, though one there may be stable. It may lie far lower, so any formation energy below may be far too high, and any charge beyond those that were calculated is a guess. As the Fermi level rises through the gap, the defect's charge goes from 0 to −1. (0/−1) lies 1.58 eV above the valence-band top and 3.33 eV below the conduction-band bottom: its hole traps itself on a single O (one with 2 Ca, 1 Ga and 1 Li neighbours). That comes from the closed shell's own orbital, counted from the band edge, which avoids the self-interaction that spreads such a carrier. This level moves with that edge, so HSE06's shift is no part of its depth.", "At a charge of −1, it has 4 O at 1.94 to 2.37 Å, where Ca had 6 O at 2.28 to 2.63 Å (of which 2 O are now 3.24 to 3.39 Å away), and lies 0.6 Å off the site. At a charge of 0 the defect has the trapped hole. 82% of its orbital is on one O. The O's bond to Ga, of 1.81 Å, lengthens by 0.07 Å, its bond to Li, of 1.94 Å, lengthens by 0.10 Å, and its 2 bonds to Ca, of 2.30 to 2.44 Å, lengthen by between 0.18 and 0.51 Å. The O moves 0.23 Å relative to those neighbours.", "Formation energy, not settled: 0.74 eV with the Fermi level in mid-gap (1.61 eV at the valence-band top and −1.71 eV at the conduction-band bottom), under the conditions of growth that favour the defect most, with chemical potentials, counted from the elements at 0 K, of −2.87 eV for Li and −5.34 eV for Ca, in equilibrium with O₂ gas at 1000 K and 1 bar, solid Ca₃Ga₄O₉ from the Materials Project and solid LiGaO₂ from the Materials Project. Where the energy is below zero, the defect would form until it had moved the Fermi level. These energies put the crystal 2 meV per atom above its competing phases of other formulas, which is within the functional's error, so it is taken as level with them, which narrows the chemical potentials' range or fixes them.", "At a charge of 0 the defect can capture an electron from the conduction-band bottom, which frees 3.33 eV. Its luminescence isn't settled, since its levels aren't, so these numbers are only for information. The atoms then move, by 4.2 amu^½ Å in mass-weighted distance, and give 1.34 eV to phonons, so the emission peaks at 1.99 eV. Of that relaxation, 0.37 eV is the correction for the cell's size, mostly for the ions' polarisation beyond it. The motion and its forces are only those within the cell. By the forces that set off that motion, the phonons' mean energy is 50 meV, and so the Huang–Rhys factor is 27. That makes the band 0.61 eV wide at half its height in the cold, and 0.71 eV at 300 K. The two states' parabolas cross 0.73 eV up, which is the classical barrier to capture without light. Any error in HSE06's gap passes into these energies.", "At a charge of +1 at least one starting structure didn't settle, or rearranged the whole cell, and is left out.", "These further numbers aren't settled. A state at a charge of +1 isn't counted, since the whole cell rearranged. If it is counted, then by r²SCAN's own states, at +1, 0 and −1, without the trapped one, (+1/−1) lies 0.61 eV above the valence-band top."]}, "run_times": {"this_property": ["Our DFT code, r²SCAN single point (50 atoms, 16 k-points): 30 s on 4 vCPUs (AMD EPYC).", "Our DFT code, HSE06 single point with band energies (50 atoms, 8 k-points, bands at 1 k-point): 5.7 min on 16 vCPUs (AMD EPYC).", "Our DFT code, r²SCAN single point with band energies (50 atoms, 32 k-points, bands at 4 k-points): 14 s on 16 vCPUs (AMD EPYC).", "Our DFT code, r²SCAN DFPT Γ-point phonons, permittivity and Born charges with their ground state (50 atoms, 16 k-points, further k-points of its own for the field's response): 5.0 min on 16 vCPUs (AMD EPYC).", "pydefect, finite-size charge corrections, 19 runs: 2 to 4 s each on 4 vCPUs, summing to 49 s.", "Its runs, timed or not, include those on the perfect crystal, and any on an element, but not those behind its hull of competing phases."]}}